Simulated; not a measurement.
{"formula": "BaTiF5", "space_group": "C2/c", "property": "orbital make-up of the electronic states", "method": {"name": "r²SCAN+U (U = 1.4 eV on Ti), with Löwdin's projections of the states", "program": "our DFT code", "known_error": "In our tests on eleven compounds of Cr to Ni, VASP's U, which acts on other orbitals than our DFT code's, gave the d states 1 to 9 points more of the valence edge, in one made the lowest empty state another band's, and moved the d states' centre up by up to 0.4 eV and the anion's p down by up to 0.6 in the five where those were compared, while another choice of orbitals often changes a share by 10 to 60% of itself."}, "notes": ["Our DFT code projects the states on free atoms' orbitals, made orthogonal by Löwdin's method, and our own script averages over energy, so counts and shares are approximate.", "A shell's centre is the mean energy of the middle 80% of its filled states, over all its element's atoms, and its marks are the means around their 10% and 90% points. Its count includes its share of the bonds, so a formally empty shell has one too.", "What a shell has below the lowest energy that is counted, as in the 2s bands of N, O and F, is left out, so its count can be short.", "Energies are from the valence-band top, and states are counted down to −12 eV, or −17 for Ba 5p. A shell may have gaps between its marks, so its centre is a mean and needn't be a level. Weight in a distant band can pull a mark far out, and the centre too.", "The U lowers the filled states of the shell that it acts on and raises the empty ones, so these figures depend on its size.", "The shares of the highest filled and the lowest empty state are means over any states that are degenerate with them. Those within 0.3 eV can differ, since a flatter band nearby can outweigh that state.", "The rest of the states lies in shells that aren't named, such as most elements' outer s, or in no orbital, as between the atoms. Most metals' empty p shells aren't projected on, so their neighbours' counts and shares take in part of that weight.", "The empty d shell of Ba is projected on for the shares, and not for the counts.", "The d shell of Ba is wide enough to take in part of the neighbours' states, so its weight in the filled states can be too high.", "These states are calculated without spin–orbit coupling, which would split Ba 5p.", "The remaining notes are on the crystal's structure and ground state.", "In our tests on five chlorides and bromides, the gap in r²SCAN with a U was up to 1.5 eV too narrow. We have tested no fluoride, whose gap may be several eV too narrow.", "r²SCAN+U can choose the wrong magnetic order, or give one to a crystal that really has none.", "A U can give moments to a compound with one d electron that really has none, as it does the metal SrVO₃, and VO₂, whose ions really pair."], "caution": "The crystal's structure or ground state is in some doubt; see the notes after the results.", "values": {"filled_shells": {"Ba 5p": {"electrons_per_atom": 5.9, "centre_eV": -12.3, "lower_mark_eV": -12.4, "upper_mark_eV": -10.7}, "Ti 3d": {"electrons_per_atom": 1.9, "centre_eV": -3.33, "lower_mark_eV": -6.5, "upper_mark_eV": 0.0}, "F 2p": {"electrons_per_atom": 5.6, "centre_eV": -5.3, "lower_mark_eV": -6.4, "upper_mark_eV": -4.5}}, "shares_within_0.3_eV_of_the_valence_band_top_percent": {"Ti 3d": 87, "F 2p": 12, "the rest": 1}, "shares_within_0.3_eV_of_the_conduction_band_bottom_percent": {"Ti 3d": 88, "F 2p": 9, "Ba 5d": 1, "the rest": 2}, "shares_of_the_highest_filled_state_percent": {"Ti 3d": 86, "F 2p": 12, "the rest": 1}, "shares_of_the_lowest_empty_state_percent": {"Ti 3d": 89, "F 2p": 8, "Ba 5d": 1, "the rest": 1}}, "structure": {"cell": {"a": 9.796, "b": 7.132, "c": 8.162, "beta": 114.16}, "sites": [["Ba", "4e", 0, 0.4523, 0.25], ["Ti", "4a", 0, 0, 0], ["F", "4e", 0, 0.0615, 0.25], ["F", "8f", 0.0108, 0.2799, 0.9718], ["F", "8f", 0.2113, 0.017, 0.6058]], "relaxed_in": "r²SCAN+U (U = 1.4 eV on Ti)", "starting_structure": "a calculated one from the Alexandria database"}, "ground_state": {"method": "r²SCAN+U", "program": "our DFT code", "energy_above_hull_meV_per_atom": 37, "magnetic_order": "antiferromagnetic"}, "notes_on_the_results": {"notes": ["The highest energy at which Ba 5p holds most of the states is −12.12 eV, and the next band begins 4.90 eV above that.", "The remaining notes are on the crystal's structure and ground state.", "The crystal lies 37 meV per atom above another structure of this formula, one from our own calculations in space group P2_12_12_1.", "The electrons with a U may settle in several states, and this is the lowest that a search found in this cell."]}, "run_times": {"this_property": ["Our DFT code, r²SCAN+U single point with density of states, 2 runs (14 atoms, 100 k-points, 800-point k-mesh for the density of states, spin-polarised): 99 s to 2.1 min each on 16 vCPUs (AMD EPYC).", "Of these, the runs added for the analysis of the shells (methods run: r²SCAN+U) used 26 vCPU-minutes.", "Of these, the runs added for the analysis of the band edges (methods run: r²SCAN+U) used 33 vCPU-minutes.", "A calculation may also rest on runs that weren't added for it."]}}